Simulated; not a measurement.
{"material": "amorphous Ta₀.₇Hf₀.₃O₂.₃₅ on 4H-SiC", "family": "amorphous insulators on GaN and silicon carbide", "design": {"channel": "4H-SiC", "host": "Ta", "guest": "Hf", "share": 0.3, "nitrogen": 0}, "what": "one periodic stack of amorphous Ta₀.₇Hf₀.₃O₂.₃₅ and 4H-SiC(0001), with two interfaces", "formula": "Hf8Ta18C120H24O73Si120", "method": "Quenched from the melt with the learned potential PET-MAD, and partly relaxed in r²SCAN with the channel's inner planes held. The barriers use this stack's line-up, HSE06 edges for the channel, and dielectric-dependent PBE0 edges for the vibrating glass. The channel is two mirrored halves, whose backs are capped with hydrogen and face each other across a gap.", "check_against_measurements": {"summary": "Barriers for holes were compared with 18 photoemission values from three groups, mostly of simple oxides on GaN. A change of insulator within one group's values was 0.63 eV off, against 1.03 eV for predicting no change, but among the metal oxides alone it was hardly better than predicting no change. Barriers for electrons failed the same check (1.6 eV off, no better than no change), and oxynitrides, the interface's own dipole and the other properties are unchecked.", "properties": {"barrier for holes": {"bar": "missed, with an error in a change of 0.63 eV, where 0.5 was allowed and predicting no change gives 1.03", "least_change_taken_as_resolved": "0.65 eV"}}, "failed": {"barrier for electrons": "an error in a change of 1.63 eV, against a bar of 0.50 and 1.60 for predicting no change"}}, "known_limit": "Against 12 measured cases on GaN and SiC, ten of this method's conduction edges were within about 0.8 eV, as often high as low. MgO's was about 3 eV too low, and that of an oxide of Al and Ti 1.5 eV too high. So a change in the barrier for electrons between insulators was no better than predicting none.", "caveats": ["By our own rule, a cell is partly crystallised if its cations' strongest Bragg peak is over half a perfect crystal's. Glassy ones have 0.15 to 0.4 of it, and some lie between.", "The hybrid's gaps of these glasses can miss those of real films by about 2 eV either way. Silica's is 9.9 eV against a measured 8.9 (Afanas'ev and Stesmans, 2000), and MgO's barriers on GaN are 2.3 eV for holes and 0.1 for electrons, against a measured 1.2 and 2.8 (Supardan and colleagues, 2019)."], "quench_ps": 13.8, "partly_crystallised": false, "strongest_bragg_peak_of_the_cations": 0.406, "barriers_ev": {"electrons": 0.805, "holes": 1.805}, "r2scan_gap_at_one_k_point_ev": 2.591, "largest_force_left_ev_angstrom": 0.105, "structure_from_learned_potential": {"lattice_angstrom": [[9.228, 5.328, 0.0], [-9.228, 5.328, 0.0], [0.0, 0.0, 43.56]], "sites_fractional": [["Si", 0.9987, 0.4996, 0.6273], ["Si", 0.1635, 0.8328, 0.6286], ["Si", 0.9984, 0.998, 0.6289], ["Si", 0.1685, 0.3376, 0.6295], ["Si", 0.3341, 0.6668, 0.6285], ["Si", 0.3354, 0.1692, 0.6286], ["Si", 0.4975, 0.4989, 0.6293], ["Si", 0.662, 0.8339, 0.6298], ["Si", 0.4954, 0.9953, 0.6296], ["Si", 0.6649, 0.3362, 0.6284], ["Si", 0.8342, 0.6675, 0.6282], ["Si", 0.834, 0.1664, 0.6316], ["C", 0.1667, 0.6669, 0.6148], ["C", 0.3317, 0.0001, 0.6151], ["C", 0.166, 0.1676, 0.6159], ["C", 0.3336, 0.501, 0.6141], ["C", 0.4979, 0.833, 0.6137], ["C", 0.4999, 0.3348, 0.6138], ["C", 0.6657, 0.6672, 0.6158], ["C", 0.8321, 0.0006, 0.6159], ["C", 0.6658, 0.1665, 0.6169], ["C", 0.832, 0.5001, 0.6137], ["C", 0.9986, 0.8334, 0.6136], ["C", 0.9987, 0.3316, 0.6153], ["Si", 0.167, 0.6669, 0.5713], ["Si", 0.3331, 0.9999, 0.5715], ["Si", 0.1665, 0.1669, 0.5718], ["Si", 0.3335, 0.5002, 0.5712], ["Si", 0.4996, 0.8331, 0.5711], ["Si", 0.5001, 0.3338, 0.571], ["Si", 0.6663, 0.6669, 0.5718], ["Si", 0.8329, 0.0003, 0.5719], ["Si", 0.6667, 0.1664, 0.5721], ["Si", 0.8328, 0.5, 0.5708], ["Si", 0.9996, 0.8334, 0.5709], ["Si", 0.9995, 0.3324, 0.5716], ["C", 0.1667, 0.5, 0.557], ["C", 0.3333, 0.8333, 0.557], ["C", 0.1667, 1.0, 0.557], ["C", 0.3333, 0.3333, 0.557], ["C", 0.5, 0.6667, 0.557], ["C", 0.5, 0.1667, 0.557], ["C", 0.6667, 0.5, 0.557], ["C", 0.8333, 0.8333, 0.557], ["C", 0.6667, 1.0, 0.557], ["C", 0.8333, 0.3333, 0.557], ["C", 0.0, 0.6667, 0.557], ["C", 0.0, 0.1667, 0.557], ["Si", 0.1667, 0.5, 0.5135], ["Si", 0.3333, 0.8333, 0.5135], ["Si", 0.1667, 1.0, 0.5135], ["Si", 0.3333, 0.3333, 0.5135], ["Si", 0.5, 0.6667, 0.5135], ["Si", 0.5, 0.1667, 0.5135], ["Si", 0.6667, 0.5, 0.5135], ["Si", 0.8333, 0.8333, 0.5135], ["Si", 0.6667, 1.0, 0.5135], ["Si", 0.8333, 0.3333, 0.5135], ["Si", 0.0, 0.6667, 0.5135], ["Si", 0.0, 0.1667, 0.5135], ["C", 0.1667, 0.6667, 0.499], ["C", 0.3333, 0.0, 0.499], ["C", 0.1667, 0.1667, 0.499], ["C", 0.3333, 0.5, 0.499], ["C", 0.5, 0.8333, 0.499], ["C", 0.5, 0.3333, 0.499], ["C", 0.6667, 0.6667, 0.499], ["C", 0.8333, 0.0, 0.499], ["C", 0.6667, 0.1667, 0.499], ["C", 0.8333, 0.5, 0.499], ["C", 0.0, 0.8333, 0.499], ["C", 0.0, 0.3333, 0.499], ["Si", 0.1667, 0.6667, 0.4557], ["Si", 0.3333, 0.0, 0.4557], ["Si", 0.1667, 0.1667, 0.4557], ["Si", 0.3333, 0.5, 0.4557], ["Si", 0.5, 0.8333, 0.4557], ["Si", 0.5, 0.3333, 0.4557], ["Si", 0.6667, 0.6667, 0.4557], ["Si", 0.8333, 0.0, 0.4557], ["Si", 0.6667, 0.1667, 0.4557], ["Si", 0.8333, 0.5, 0.4557], ["Si", 0.0, 0.8333, 0.4557], ["Si", 0.0, 0.3333, 0.4557], ["C", 1.0, 0.5, 0.4414], ["C", 0.1667, 0.8333, 0.4414], ["C", 0.0, 0.0, 0.4414], ["C", 0.1667, 0.3333, 0.4414], ["C", 0.3333, 0.6667, 0.4414], ["C", 0.3333, 0.1667, 0.4414], ["C", 0.5, 0.5, 0.4414], ["C", 0.6667, 0.8333, 0.4414], ["C", 0.5, 1.0, 0.4414], ["C", 0.6667, 0.3333, 0.4414], ["C", 0.8333, 0.6667, 0.4414], ["C", 0.8333, 0.1667, 0.4414], ["Si", 1.0, 0.5, 0.3979], ["Si", 0.1667, 0.8333, 0.3979], ["Si", 0.0, 0.0, 0.3979], ["Si", 0.1667, 0.3333, 0.3979], ["Si", 0.3333, 0.6667, 0.3979], ["Si", 0.3333, 0.1667, 0.3979], ["Si", 0.5, 0.5, 0.3979], ["Si", 0.6667, 0.8333, 0.3979], ["Si", 0.5, 1.0, 0.3979], ["Si", 0.6667, 0.3333, 0.3979], ["Si", 0.8333, 0.6667, 0.3979], ["Si", 0.8333, 0.1667, 0.3979], ["C", 0.1667, 0.6667, 0.3834], ["C", 0.3333, 0.0, 0.3834], ["C", 0.1667, 0.1667, 0.3834], ["C", 0.3333, 0.5, 0.3834], ["C", 0.5, 0.8333, 0.3834], ["C", 0.5, 0.3333, 0.3834], ["C", 0.6667, 0.6667, 0.3834], ["C", 0.8333, 0.0, 0.3834], ["C", 0.6667, 0.1667, 0.3834], ["C", 0.8333, 0.5, 0.3834], ["C", 0.0, 0.8333, 0.3834], ["C", 0.0, 0.3333, 0.3834], ["H", 0.1667, 0.6667, 0.3589], ["H", 0.3333, 0.0, 0.3589], ["H", 0.1667, 0.1667, 0.3589], ["H", 0.3333, 0.5, 0.3589], ["H", 0.5, 0.8333, 0.3589], ["H", 0.5, 0.3333, 0.3589], ["H", 0.6667, 0.6667, 0.3589], ["H", 0.8333, 0.0, 0.3589], ["H", 0.6667, 0.1667, 0.3589], ["H", 0.8333, 0.5, 0.3589], ["H", 0.0, 0.8333, 0.3589], ["H", 0.0, 0.3333, 0.3589], ["Si", 0.0042, 0.508, 0.0003], ["Si", 0.169, 0.8398, 0.9994], ["Si", 0.0043, 0.0107, 0.9986], ["Si", 0.1686, 0.3399, 0.0004], ["Si", 0.3356, 0.6721, 0.0008], ["Si", 0.3372, 0.1723, 0.9984], ["Si", 0.5043, 0.5099, 0.0005], ["Si", 0.6701, 0.8403, 0.0008], ["Si", 0.5037, 0.0056, 0.0004], ["Si", 0.6652, 0.3367, 0.9974], ["Si", 0.8395, 0.6768, 0.9984], ["Si", 0.8348, 0.1728, 0.0005], ["C", 0.1696, 0.6731, 0.015], ["C", 0.3367, 0.0063, 0.0136], ["C", 0.1716, 0.1734, 0.0135], ["C", 0.3351, 0.5048, 0.0148], ["C", 0.5023, 0.8382, 0.0148], ["C", 0.5018, 0.3393, 0.0132], ["C", 0.6718, 0.6742, 0.0144], ["C", 0.8364, 0.0062, 0.0143], ["C", 0.6687, 0.1734, 0.0142], ["C", 0.8334, 0.5041, 0.0124], ["C", 0.0035, 0.8427, 0.0139], ["C", 0.0014, 0.3388, 0.0145], ["Si", 0.1671, 0.6678, 0.0579], ["Si", 0.3337, 0.0011, 0.0574], ["Si", 0.1677, 0.1675, 0.0574], ["Si", 0.3334, 0.5005, 0.058], ["Si", 0.5002, 0.8341, 0.058], ["Si", 0.5003, 0.3341, 0.0572], ["Si", 0.668, 0.6681, 0.0577], ["Si", 0.834, 0.0007, 0.0577], ["Si", 0.6671, 0.1683, 0.0576], ["Si", 0.8329, 0.5004, 0.0569], ["Si", 0.0004, 0.8352, 0.0572], ["Si", 0.0001, 0.3342, 0.0579], ["C", 0.1667, 0.5, 0.0721], ["C", 0.3333, 0.8333, 0.0721], ["C", 0.1667, 1.0, 0.0721], ["C", 0.3333, 0.3333, 0.0721], ["C", 0.5, 0.6667, 0.0721], ["C", 0.5, 0.1667, 0.0721], ["C", 0.6667, 0.5, 0.0721], ["C", 0.8333, 0.8333, 0.0721], ["C", 0.6667, 1.0, 0.0721], ["C", 0.8333, 0.3333, 0.0721], ["C", 0.0, 0.6667, 0.0721], ["C", 0.0, 0.1667, 0.0721], ["Si", 0.1667, 0.5, 0.1156], ["Si", 0.3333, 0.8333, 0.1156], ["Si", 0.1667, 1.0, 0.1156], ["Si", 0.3333, 0.3333, 0.1156], ["Si", 0.5, 0.6667, 0.1156], ["Si", 0.5, 0.1667, 0.1156], ["Si", 0.6667, 0.5, 0.1156], ["Si", 0.8333, 0.8333, 0.1156], ["Si", 0.6667, 1.0, 0.1156], ["Si", 0.8333, 0.3333, 0.1156], ["Si", 0.0, 0.6667, 0.1156], ["Si", 0.0, 0.1667, 0.1156], ["C", 0.1667, 0.6667, 0.1301], ["C", 0.3333, 0.0, 0.1301], ["C", 0.1667, 0.1667, 0.1301], ["C", 0.3333, 0.5, 0.1301], ["C", 0.5, 0.8333, 0.1301], ["C", 0.5, 0.3333, 0.1301], ["C", 0.6667, 0.6667, 0.1301], ["C", 0.8333, 0.0, 0.1301], ["C", 0.6667, 0.1667, 0.1301], ["C", 0.8333, 0.5, 0.1301], ["C", 0.0, 0.8333, 0.1301], ["C", 0.0, 0.3333, 0.1301], ["Si", 0.1667, 0.6667, 0.1734], ["Si", 0.3333, 0.0, 0.1734], ["Si", 0.1667, 0.1667, 0.1734], ["Si", 0.3333, 0.5, 0.1734], ["Si", 0.5, 0.8333, 0.1734], ["Si", 0.5, 0.3333, 0.1734], ["Si", 0.6667, 0.6667, 0.1734], ["Si", 0.8333, 0.0, 0.1734], ["Si", 0.6667, 0.1667, 0.1734], ["Si", 0.8333, 0.5, 0.1734], ["Si", 0.0, 0.8333, 0.1734], ["Si", 0.0, 0.3333, 0.1734], ["C", 1.0, 0.5, 0.1877], ["C", 0.1667, 0.8333, 0.1877], ["C", 0.0, 0.0, 0.1877], ["C", 0.1667, 0.3333, 0.1877], ["C", 0.3333, 0.6667, 0.1877], ["C", 0.3333, 0.1667, 0.1877], ["C", 0.5, 0.5, 0.1877], ["C", 0.6667, 0.8333, 0.1877], ["C", 0.5, 1.0, 0.1877], ["C", 0.6667, 0.3333, 0.1877], ["C", 0.8333, 0.6667, 0.1877], ["C", 0.8333, 0.1667, 0.1877], ["Si", 1.0, 0.5, 0.2312], ["Si", 0.1667, 0.8333, 0.2312], ["Si", 0.0, 0.0, 0.2312], ["Si", 0.1667, 0.3333, 0.2312], ["Si", 0.3333, 0.6667, 0.2312], ["Si", 0.3333, 0.1667, 0.2312], ["Si", 0.5, 0.5, 0.2312], ["Si", 0.6667, 0.8333, 0.2312], ["Si", 0.5, 1.0, 0.2312], ["Si", 0.6667, 0.3333, 0.2312], ["Si", 0.8333, 0.6667, 0.2312], ["Si", 0.8333, 0.1667, 0.2312], ["C", 0.1667, 0.6667, 0.2457], ["C", 0.3333, 0.0, 0.2457], ["C", 0.1667, 0.1667, 0.2457], ["C", 0.3333, 0.5, 0.2457], ["C", 0.5, 0.8333, 0.2457], ["C", 0.5, 0.3333, 0.2457], ["C", 0.6667, 0.6667, 0.2457], ["C", 0.8333, 0.0, 0.2457], ["C", 0.6667, 0.1667, 0.2457], ["C", 0.8333, 0.5, 0.2457], ["C", 0.0, 0.8333, 0.2457], ["C", 0.0, 0.3333, 0.2457], ["H", 0.1667, 0.6667, 0.2703], ["H", 0.3333, 0.0, 0.2703], ["H", 0.1667, 0.1667, 0.2703], ["H", 0.3333, 0.5, 0.2703], ["H", 0.5, 0.8333, 0.2703], ["H", 0.5, 0.3333, 0.2703], ["H", 0.6667, 0.6667, 0.2703], ["H", 0.8333, 0.0, 0.2703], ["H", 0.6667, 0.1667, 0.2703], ["H", 0.8333, 0.5, 0.2703], ["H", 0.0, 0.8333, 0.2703], ["H", 0.0, 0.3333, 0.2703], ["O", 0.1819, 0.362, 0.6667], ["O", 0.0085, 0.2025, 0.7306], ["O", 0.8823, 0.6634, 0.7764], ["Ta", 0.3547, 0.2704, 0.8054], ["Ta", 0.0233, 0.8583, 0.6945], ["Ta", 0.0355, 0.286, 0.7727], ["O", 0.5493, 0.8499, 0.9129], ["O", 0.175, 0.829, 0.7709], ["O", 0.6636, 0.8473, 0.9626], ["O", 0.8273, 0.3421, 0.7144], ["O", 0.4669, 0.1799, 0.821], ["O", 0.9462, 0.1701, 0.806], ["O", 0.8103, 0.6408, 0.8425], ["O", 0.0433, 0.3672, 0.9138], ["O", 0.6627, 0.9877, 0.7183], ["O", 0.3698, 0.1138, 0.8911], ["Ta", 0.4861, 0.316, 0.6965], ["Hf", 0.648, 0.664, 0.8169], ["O", 0.0252, 0.5245, 0.9629], ["O", 0.3378, 0.6656, 0.9631], ["O", 0.3526, 0.5494, 0.9142], ["Ta", 0.1715, 0.5425, 0.9337], ["O", 0.8545, 0.692, 0.9616], ["Ta", 0.7059, 0.5257, 0.8792], ["O", 0.1407, 0.9616, 0.832], ["Hf", 0.0003, 0.7753, 0.8147], ["O", 0.3585, 0.1879, 0.6658], ["O", 0.6359, 0.685, 0.7691], ["Ta", 0.8528, 0.5056, 0.6927], ["O", 0.682, 0.3559, 0.7793], ["Ta", 0.8316, 0.1687, 0.7144], ["O", 0.9811, 0.6635, 0.7166], ["O", 0.2167, 0.3178, 0.7835], ["O", 0.5051, 0.3899, 0.9082], ["Ta", 0.3091, 0.7192, 0.8336], ["O", 0.7995, 0.1843, 0.7612], ["O", 0.3019, 0.1341, 0.7718], ["O", 0.1556, 0.6751, 0.9111], ["Ta", 0.5442, 0.6804, 0.9329], ["O", 0.4826, 0.6693, 0.7133], ["O", 0.4833, 0.9713, 0.6667], ["Hf", 0.1394, 0.0501, 0.8721], ["O", 0.6422, 0.8377, 0.6665], ["O", 0.1565, 0.345, 0.9627], ["Ta", 0.3221, 0.0009, 0.7484], ["Hf", 0.346, 0.4266, 0.8769], ["O", 0.1739, 0.9832, 0.7184], ["O", 0.9521, 0.0385, 0.8624], ["Ta", 0.6642, 0.0262, 0.9328], ["O", 0.4826, 0.4834, 0.6667], ["O", 0.4074, 0.901, 0.8518], ["O", 0.6389, 0.3188, 0.9595], ["O", 0.4995, 0.4527, 0.8006], ["Ta", 0.6568, 0.1854, 0.7888], ["O", 0.1464, 0.8308, 0.6657], ["O", 0.9826, 0.4967, 0.6647], ["O", 0.9974, 0.981, 0.6665], ["O", 0.1226, 0.6862, 0.8295], ["O", 0.3437, 0.7021, 0.7916], ["O", 0.5378, 0.5365, 0.857], ["O", 0.6706, 0.6706, 0.907], ["O", 0.4675, 0.1653, 0.7201], ["Ta", 0.4864, 0.2265, 0.9278], ["Ta", 0.7611, 0.6586, 0.7461], ["O", 0.8597, 0.5685, 0.9041], ["O", 0.1655, 0.8385, 0.9627], ["O", 0.3424, 0.665, 0.6665], ["Hf", 0.0126, 0.7379, 0.9298], ["O", 0.0131, 0.0459, 0.9613], ["O", 0.8499, 0.6657, 0.6661], ["O", 0.6763, 0.4933, 0.7166], ["Hf", 0.2075, 0.6628, 0.7576], ["Hf", 0.8111, 0.9999, 0.8316], ["O", 0.2723, 0.2603, 0.8455], ["O", 0.8417, 0.1668, 0.6699], ["O", 0.8325, 0.1669, 0.9627], ["O", 0.289, 0.5545, 0.854], ["O", 0.0539, 0.4685, 0.7758], ["O", 0.6649, 0.3579, 0.6666], ["O", 0.6068, 0.8117, 0.8317], ["O", 0.5211, 0.0134, 0.963], ["O", 0.4919, 0.0324, 0.7707], ["Ta", 0.3168, 0.4974, 0.697], ["O", 0.3483, 0.1754, 0.9598], ["O", 0.3473, 0.8318, 0.7257], ["O", 0.1778, 0.2235, 0.9036], ["O", 0.6083, 0.1416, 0.909], ["O", 0.3621, 0.3644, 0.7176], ["Hf", 0.5245, 0.1203, 0.8594], ["O", 0.6893, 0.1233, 0.8301], ["O", 0.5154, 0.5382, 0.9636], ["Ta", 0.0254, 0.1899, 0.9315], ["O", 0.8534, 0.8568, 0.8099], ["O", 0.8424, 0.0718, 0.9126], ["O", 0.1954, 0.5212, 0.7235], ["O", 0.8583, 0.8234, 0.7215], ["Ta", 0.5022, 0.8425, 0.6963], ["O", 0.6569, 0.342, 0.8665], ["O", 0.0527, 0.8938, 0.9019]]}, "structure_after_r2scan": {"lattice_angstrom": [[9.228, 5.328, 0.0], [-9.228, 5.328, 0.0], [0.0, 0.0, 43.56]], "sites_fractional": [["Si", 0.0001, 0.4985, 0.6269], ["Si", 0.1641, 0.8306, 0.6289], ["Si", 0.0, 0.9967, 0.6295], ["Si", 0.1692, 0.336, 0.6293], ["Si", 0.3358, 0.6653, 0.6284], ["Si", 0.3363, 0.167, 0.6288], ["Si", 0.4986, 0.4968, 0.6291], ["Si", 0.6646, 0.8322, 0.6291], ["Si", 0.4966, 0.9931, 0.6298], ["Si", 0.6656, 0.3342, 0.6281], ["Si", 0.8347, 0.6662, 0.6283], ["Si", 0.8356, 0.165, 0.6304], ["C", 0.1682, 0.6659, 0.6148], ["C", 0.3326, 0.9981, 0.6153], ["C", 0.1671, 0.1662, 0.6161], ["C", 0.3346, 0.4995, 0.614], ["C", 0.4995, 0.8316, 0.6136], ["C", 0.5004, 0.3327, 0.6138], ["C", 0.6666, 0.6652, 0.6156], ["C", 0.8342, 0.999, 0.6155], ["C", 0.6663, 0.1648, 0.6168], ["C", 0.8328, 0.4988, 0.6137], ["C", 0.9996, 0.8322, 0.6139], ["C", 0.0002, 0.3311, 0.6148], ["Si", 0.1673, 0.6668, 0.5713], ["Si", 0.3331, 0.9995, 0.5716], ["Si", 0.1666, 0.1665, 0.5719], ["Si", 0.3337, 0.5, 0.5711], ["Si", 0.4997, 0.8329, 0.5711], ["Si", 0.5, 0.3333, 0.571], ["Si", 0.6664, 0.6663, 0.5717], ["Si", 0.8336, 0.9998, 0.5718], ["Si", 0.6665, 0.166, 0.572], ["Si", 0.8328, 0.4998, 0.5708], ["Si", 0.9997, 0.8332, 0.5711], ["Si", 0.9999, 0.3324, 0.5714], ["C", 0.1667, 0.5, 0.557], ["C", 0.3333, 0.8333, 0.557], ["C", 0.1667, 1.0, 0.557], ["C", 0.3333, 0.3333, 0.557], ["C", 0.5, 0.6667, 0.557], ["C", 0.5, 0.1667, 0.557], ["C", 0.6667, 0.5, 0.557], ["C", 0.8333, 0.8333, 0.557], ["C", 0.6667, 1.0, 0.557], ["C", 0.8333, 0.3333, 0.557], ["C", 0.0, 0.6667, 0.557], ["C", 0.0, 0.1667, 0.557], ["Si", 0.1667, 0.5, 0.5135], ["Si", 0.3333, 0.8333, 0.5135], ["Si", 0.1667, 1.0, 0.5135], ["Si", 0.3333, 0.3333, 0.5135], ["Si", 0.5, 0.6667, 0.5135], ["Si", 0.5, 0.1667, 0.5135], ["Si", 0.6667, 0.5, 0.5135], ["Si", 0.8333, 0.8333, 0.5135], ["Si", 0.6667, 1.0, 0.5135], ["Si", 0.8333, 0.3333, 0.5135], ["Si", 0.0, 0.6667, 0.5135], ["Si", 0.0, 0.1667, 0.5135], ["C", 0.1667, 0.6667, 0.499], ["C", 0.3333, 0.0, 0.499], ["C", 0.1667, 0.1667, 0.499], ["C", 0.3333, 0.5, 0.499], ["C", 0.5, 0.8333, 0.499], ["C", 0.5, 0.3333, 0.499], ["C", 0.6667, 0.6667, 0.499], ["C", 0.8333, 0.0, 0.499], ["C", 0.6667, 0.1667, 0.499], ["C", 0.8333, 0.5, 0.499], ["C", 0.0, 0.8333, 0.499], ["C", 0.0, 0.3333, 0.499], ["Si", 0.1667, 0.6667, 0.4557], ["Si", 0.3333, 0.0, 0.4557], ["Si", 0.1667, 0.1667, 0.4557], ["Si", 0.3333, 0.5, 0.4557], ["Si", 0.5, 0.8333, 0.4557], ["Si", 0.5, 0.3333, 0.4557], ["Si", 0.6667, 0.6667, 0.4557], ["Si", 0.8333, 0.0, 0.4557], ["Si", 0.6667, 0.1667, 0.4557], ["Si", 0.8333, 0.5, 0.4557], ["Si", 0.0, 0.8333, 0.4557], ["Si", 0.0, 0.3333, 0.4557], ["C", 1.0, 0.5, 0.4414], ["C", 0.1667, 0.8333, 0.4414], ["C", 0.0, 0.0, 0.4414], ["C", 0.1667, 0.3333, 0.4414], ["C", 0.3333, 0.6667, 0.4414], ["C", 0.3333, 0.1667, 0.4414], ["C", 0.5, 0.5, 0.4414], ["C", 0.6667, 0.8333, 0.4414], ["C", 0.5, 1.0, 0.4414], ["C", 0.6667, 0.3333, 0.4414], ["C", 0.8333, 0.6667, 0.4414], ["C", 0.8333, 0.1667, 0.4414], ["Si", 1.0, 0.5, 0.3979], ["Si", 0.1667, 0.8333, 0.3979], ["Si", 0.0, 0.0, 0.3979], ["Si", 0.1667, 0.3333, 0.3979], ["Si", 0.3333, 0.6667, 0.3979], ["Si", 0.3333, 0.1667, 0.3979], ["Si", 0.5, 0.5, 0.3979], ["Si", 0.6667, 0.8333, 0.3979], ["Si", 0.5, 1.0, 0.3979], ["Si", 0.6667, 0.3333, 0.3979], ["Si", 0.8333, 0.6667, 0.3979], ["Si", 0.8333, 0.1667, 0.3979], ["C", 0.1667, 0.6667, 0.3834], ["C", 0.3333, 0.0, 0.3834], ["C", 0.1667, 0.1667, 0.3834], ["C", 0.3333, 0.5, 0.3834], ["C", 0.5, 0.8333, 0.3834], ["C", 0.5, 0.3333, 0.3834], ["C", 0.6667, 0.6667, 0.3834], ["C", 0.8333, 0.0, 0.3834], ["C", 0.6667, 0.1667, 0.3834], ["C", 0.8333, 0.5, 0.3834], ["C", 0.0, 0.8333, 0.3834], ["C", 0.0, 0.3333, 0.3834], ["H", 0.1667, 0.6667, 0.3589], ["H", 0.3333, 0.0, 0.3589], ["H", 0.1667, 0.1667, 0.3589], ["H", 0.3333, 0.5, 0.3589], ["H", 0.5, 0.8333, 0.3589], ["H", 0.5, 0.3333, 0.3589], ["H", 0.6667, 0.6667, 0.3589], ["H", 0.8333, 0.0, 0.3589], ["H", 0.6667, 0.1667, 0.3589], ["H", 0.8333, 0.5, 0.3589], ["H", 0.0, 0.8333, 0.3589], ["H", 0.0, 0.3333, 0.3589], ["Si", 0.0009, 0.5026, 0.0006], ["Si", 0.1652, 0.8338, 0.9995], ["Si", 0.0004, 0.0038, 0.9997], ["Si", 0.165, 0.3341, 0.0009], ["Si", 0.332, 0.6661, 0.0008], ["Si", 0.3326, 0.1661, 0.9999], ["Si", 0.5007, 0.5034, 0.0013], ["Si", 0.6661, 0.8338, 0.0013], ["Si", 0.4997, 0.0002, 0.0009], ["Si", 0.6615, 0.3305, 0.998], ["Si", 0.8352, 0.6702, 0.9991], ["Si", 0.8311, 0.1667, 0.0008], ["C", 0.1669, 0.6682, 0.0149], ["C", 0.333, 0.0004, 0.0141], ["C", 0.1678, 0.1683, 0.0142], ["C", 0.332, 0.4997, 0.0149], ["C", 0.4988, 0.833, 0.0147], ["C", 0.4987, 0.3342, 0.0138], ["C", 0.6685, 0.6689, 0.0148], ["C", 0.8327, 0.0006, 0.0146], ["C", 0.6658, 0.1681, 0.0145], ["C", 0.8306, 0.4988, 0.0127], ["C", 0.0003, 0.8369, 0.0142], ["C", 0.9981, 0.3339, 0.0146], ["Si", 0.1668, 0.6671, 0.0578], ["Si", 0.333, 0.9998, 0.0576], ["Si", 0.1672, 0.1668, 0.0577], ["Si", 0.3328, 0.4996, 0.058], ["Si", 0.4995, 0.8331, 0.058], ["Si", 0.4998, 0.3332, 0.0575], ["Si", 0.6675, 0.6674, 0.0579], ["Si", 0.8332, 0.9996, 0.0579], ["Si", 0.6667, 0.1674, 0.0577], ["Si", 0.8323, 0.4992, 0.057], ["Si", 0.9999, 0.8342, 0.0574], ["Si", 0.9994, 0.3334, 0.0579], ["C", 0.1667, 0.5, 0.0721], ["C", 0.3333, 0.8333, 0.0721], ["C", 0.1667, 1.0, 0.0721], ["C", 0.3333, 0.3333, 0.0721], ["C", 0.5, 0.6667, 0.0721], ["C", 0.5, 0.1667, 0.0721], ["C", 0.6667, 0.5, 0.0721], ["C", 0.8333, 0.8333, 0.0721], ["C", 0.6667, 1.0, 0.0721], ["C", 0.8333, 0.3333, 0.0721], ["C", 0.0, 0.6667, 0.0721], ["C", 0.0, 0.1667, 0.0721], ["Si", 0.1667, 0.5, 0.1156], ["Si", 0.3333, 0.8333, 0.1156], ["Si", 0.1667, 1.0, 0.1156], ["Si", 0.3333, 0.3333, 0.1156], ["Si", 0.5, 0.6667, 0.1156], ["Si", 0.5, 0.1667, 0.1156], ["Si", 0.6667, 0.5, 0.1156], ["Si", 0.8333, 0.8333, 0.1156], ["Si", 0.6667, 1.0, 0.1156], ["Si", 0.8333, 0.3333, 0.1156], ["Si", 0.0, 0.6667, 0.1156], ["Si", 0.0, 0.1667, 0.1156], ["C", 0.1667, 0.6667, 0.1301], ["C", 0.3333, 0.0, 0.1301], ["C", 0.1667, 0.1667, 0.1301], ["C", 0.3333, 0.5, 0.1301], ["C", 0.5, 0.8333, 0.1301], ["C", 0.5, 0.3333, 0.1301], ["C", 0.6667, 0.6667, 0.1301], ["C", 0.8333, 0.0, 0.1301], ["C", 0.6667, 0.1667, 0.1301], ["C", 0.8333, 0.5, 0.1301], ["C", 0.0, 0.8333, 0.1301], ["C", 0.0, 0.3333, 0.1301], ["Si", 0.1667, 0.6667, 0.1734], ["Si", 0.3333, 0.0, 0.1734], ["Si", 0.1667, 0.1667, 0.1734], ["Si", 0.3333, 0.5, 0.1734], ["Si", 0.5, 0.8333, 0.1734], ["Si", 0.5, 0.3333, 0.1734], ["Si", 0.6667, 0.6667, 0.1734], ["Si", 0.8333, 0.0, 0.1734], ["Si", 0.6667, 0.1667, 0.1734], ["Si", 0.8333, 0.5, 0.1734], ["Si", 0.0, 0.8333, 0.1734], ["Si", 0.0, 0.3333, 0.1734], ["C", 1.0, 0.5, 0.1877], ["C", 0.1667, 0.8333, 0.1877], ["C", 0.0, 0.0, 0.1877], ["C", 0.1667, 0.3333, 0.1877], ["C", 0.3333, 0.6667, 0.1877], ["C", 0.3333, 0.1667, 0.1877], ["C", 0.5, 0.5, 0.1877], ["C", 0.6667, 0.8333, 0.1877], ["C", 0.5, 1.0, 0.1877], ["C", 0.6667, 0.3333, 0.1877], ["C", 0.8333, 0.6667, 0.1877], ["C", 0.8333, 0.1667, 0.1877], ["Si", 1.0, 0.5, 0.2312], ["Si", 0.1667, 0.8333, 0.2312], ["Si", 0.0, 0.0, 0.2312], ["Si", 0.1667, 0.3333, 0.2312], ["Si", 0.3333, 0.6667, 0.2312], ["Si", 0.3333, 0.1667, 0.2312], ["Si", 0.5, 0.5, 0.2312], ["Si", 0.6667, 0.8333, 0.2312], ["Si", 0.5, 1.0, 0.2312], ["Si", 0.6667, 0.3333, 0.2312], ["Si", 0.8333, 0.6667, 0.2312], ["Si", 0.8333, 0.1667, 0.2312], ["C", 0.1667, 0.6667, 0.2457], ["C", 0.3333, 0.0, 0.2457], ["C", 0.1667, 0.1667, 0.2457], ["C", 0.3333, 0.5, 0.2457], ["C", 0.5, 0.8333, 0.2457], ["C", 0.5, 0.3333, 0.2457], ["C", 0.6667, 0.6667, 0.2457], ["C", 0.8333, 0.0, 0.2457], ["C", 0.6667, 0.1667, 0.2457], ["C", 0.8333, 0.5, 0.2457], ["C", 0.0, 0.8333, 0.2457], ["C", 0.0, 0.3333, 0.2457], ["H", 0.1667, 0.6667, 0.2703], ["H", 0.3333, 0.0, 0.2703], ["H", 0.1667, 0.1667, 0.2703], ["H", 0.3333, 0.5, 0.2703], ["H", 0.5, 0.8333, 0.2703], ["H", 0.5, 0.3333, 0.2703], ["H", 0.6667, 0.6667, 0.2703], ["H", 0.8333, 0.0, 0.2703], ["H", 0.6667, 0.1667, 0.2703], ["H", 0.8333, 0.5, 0.2703], ["H", 0.0, 0.8333, 0.2703], ["H", 0.0, 0.3333, 0.2703], ["O", 0.1828, 0.3585, 0.6665], ["O", 0.0159, 0.1968, 0.7302], ["O", 0.8891, 0.6462, 0.7764], ["Ta", 0.334, 0.2293, 0.8082], ["Ta", 0.0287, 0.857, 0.6953], ["Ta", 0.0145, 0.2531, 0.7732], ["O", 0.5402, 0.8318, 0.9132], ["O", 0.1941, 0.816, 0.7697], ["O", 0.6565, 0.8356, 0.9628], ["O", 0.8341, 0.3391, 0.7124], ["O", 0.4281, 0.1375, 0.8276], ["O", 0.8744, 0.1316, 0.8048], ["O", 0.7905, 0.5985, 0.8439], ["O", 0.0354, 0.3504, 0.914], ["O", 0.673, 0.9842, 0.7168], ["O", 0.3497, 0.0789, 0.895], ["Ta", 0.4883, 0.3079, 0.6967], ["Hf", 0.6265, 0.6204, 0.8181], ["O", 0.0195, 0.5165, 0.9628], ["O", 0.3321, 0.6545, 0.963], ["O", 0.343, 0.5267, 0.9149], ["Ta", 0.1651, 0.5258, 0.9338], ["O", 0.8458, 0.6797, 0.9623], ["Ta", 0.6864, 0.4843, 0.8812], ["O", 0.1152, 0.9154, 0.8354], ["Hf", 0.9767, 0.7282, 0.8186], ["O", 0.3596, 0.1816, 0.6662], ["O", 0.6338, 0.6531, 0.7701], ["Ta", 0.8538, 0.5016, 0.6917], ["O", 0.7115, 0.3244, 0.7983], ["Ta", 0.8406, 0.1658, 0.7124], ["O", 0.9762, 0.6591, 0.7167], ["O", 0.1619, 0.2369, 0.7909], ["O", 0.4924, 0.3592, 0.9097], ["Ta", 0.301, 0.6847, 0.8348], ["O", 0.8044, 0.1834, 0.7571], ["O", 0.3074, 0.1154, 0.7724], ["O", 0.1483, 0.6569, 0.9108], ["Ta", 0.5334, 0.6616, 0.9331], ["O", 0.4911, 0.6632, 0.7127], ["O", 0.4866, 0.967, 0.6669], ["Hf", 0.1232, 0.0185, 0.874], ["O", 0.6501, 0.8335, 0.6659], ["O", 0.1504, 0.3348, 0.9631], ["Ta", 0.3397, 0.9889, 0.7489], ["Hf", 0.3309, 0.3922, 0.8788], ["O", 0.1828, 0.9703, 0.7194], ["O", 0.9397, 0.0138, 0.8627], ["Ta", 0.6568, 0.0052, 0.934], ["O", 0.4846, 0.4787, 0.6667], ["O", 0.3824, 0.8589, 0.8555], ["O", 0.6316, 0.3059, 0.9604], ["O", 0.4721, 0.4136, 0.8005], ["Ta", 0.6839, 0.1508, 0.7943], ["O", 0.1467, 0.8248, 0.6661], ["O", 0.987, 0.4969, 0.6643], ["O", 0.002, 0.9808, 0.6673], ["O", 0.1134, 0.6491, 0.8281], ["O", 0.3503, 0.6793, 0.7929], ["O", 0.5207, 0.4922, 0.8577], ["O", 0.6517, 0.6414, 0.9069], ["O", 0.4765, 0.1609, 0.7205], ["Ta", 0.4743, 0.197, 0.9304], ["Ta", 0.7712, 0.6524, 0.7461], ["O", 0.8429, 0.5392, 0.9062], ["O", 0.1573, 0.8276, 0.9627], ["O", 0.3483, 0.6628, 0.6664], ["Hf", 0.0004, 0.7115, 0.9314], ["O", 0.0063, 0.0335, 0.9624], ["O", 0.8489, 0.6633, 0.6663], ["O", 0.6787, 0.4844, 0.7177], ["Hf", 0.2211, 0.6498, 0.7584], ["Hf", 0.7857, 0.9555, 0.8345], ["O", 0.2501, 0.2254, 0.8488], ["O", 0.8472, 0.1649, 0.6683], ["O", 0.8264, 0.1555, 0.9629], ["O", 0.2752, 0.5184, 0.855], ["O", 0.0706, 0.4458, 0.7757], ["O", 0.6656, 0.3552, 0.6665], ["O", 0.5826, 0.7637, 0.8348], ["O", 0.5125, 0.0056, 0.9633], ["O", 0.5075, 0.0288, 0.7733], ["Ta", 0.3233, 0.4921, 0.6962], ["O", 0.3379, 0.1621, 0.9615], ["O", 0.3652, 0.8262, 0.7265], ["O", 0.1638, 0.1963, 0.9057], ["O", 0.5973, 0.1171, 0.9104], ["O", 0.3639, 0.3568, 0.7175], ["Hf", 0.5001, 0.0789, 0.8628], ["O", 0.6554, 0.0637, 0.8361], ["O", 0.5103, 0.5254, 0.9642], ["Ta", 0.0149, 0.1736, 0.9328], ["O", 0.8316, 0.817, 0.8128], ["O", 0.8333, 0.0511, 0.9133], ["O", 0.2027, 0.5191, 0.7221], ["O", 0.8658, 0.8251, 0.7234], ["Ta", 0.5115, 0.8372, 0.6953], ["O", 0.6427, 0.3036, 0.8687], ["O", 0.029, 0.8641, 0.9038]]}, "definitions": "The barrier for holes is the channel's valence edge less the insulator's, and that for electrons is the insulator's conduction edge less the channel's. By our own rule, the glass's valence edge passes over one filled level for every 20 anions, which in oxides usually puts it 0.2 to 0.7 eV under the highest, and with nitrogen can put it further. Its conduction edge passes over up to as many empty levels that are spread over fewer than ten atoms.", "run_times": ["r²SCAN and HSE06 on the channel's crystal (8 atoms): 8 s on 16 vCPUs (Intel Xeon).", "melt, quench and vibrations of the glass with PET-MAD, 6 runs (97 atoms): 1,628 to 2,008 s each on 4 vCPUs (AMD EPYC).", "r²SCAN relaxation of the glass in the DFT code, 6 runs (97 atoms): 129 to 604 s each on 16 vCPUs (AMD EPYC, Intel Xeon).", "levels of the glass in the DFT code, once with HSE06 and twice with dielectric-dependent PBE0, 6 runs (97 atoms): 219 to 440 s each on 16 vCPUs (AMD EPYC, Intel Xeon).", "melt and quench of the insulator on the channel with PET-MAD, 10 runs (267 atoms): 796 to 1,703 s each on 16 vCPUs (AMD EPYC, Intel Xeon).", "r²SCAN relaxation of the stack in the DFT code, 10 runs (363 atoms): 276 to 622 s each on 16 vCPUs (AMD EPYC, Intel Xeon)."]}